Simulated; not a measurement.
{"subject": "Segregation of Ge in place of Al to the Σ3 (111)[1-10] symmetric tilt boundary of RuAl (CsCl type)", "series": ["Guests in place of Al at the Σ3 (111)[1-10] symmetric tilt boundary of RuAl (CsCl type), in which the guest changes", "Ge in place of Al at the grain boundaries of RuAl (CsCl type), in which the boundary changes"], "method": "Plane-wave PAW r²SCAN, at a cutoff of 450 eV, with no spin–orbit coupling, zero-point energy or entropy. The periodic cell has 112 sites and one guest for every 0.62 nm² of the boundary, 8.4 Å from its images. Its size is fixed, and its second boundary, whose atoms are held, is 12.5 Å away. The learned potential PET-MAD proposed forms at the boundary from 20 starts. r²SCAN relaxed 2 of those forms, mostly the likeliest to be lowest. The perfect crystal, in a cell of 128 sites, was searched likewise. Throughout, the perfect crystal included, the guest replaces one Al atom. It may prefer another sort of site, which isn't compared here. A guest beside a vacancy wasn't tried, and a large one may lie lower there. Relaxations ran to 0.015 eV/Å, looser than the program's default, on 6 k-points with a Gaussian smearing of 0.25 eV. Each energy is a single point on 39 k-points, at a smearing of 0.15 eV, with a search for lower electronic states, extrapolated to no smearing. In those the program solves a few k-points and interpolates to the rest, which isn't its default, and the search's trials take a coarser mesh. The other cells' meshes are about as dense. The other methods are such single points on r²SCAN's lowest structures, scaled to their own volume of RuAl: PBEsol (360 eV, lengths × 0.9975) and RPBE (360 eV, lengths × 1.0131). Neighbours are an element's atoms up to 1.25 times as far as its nearest. A segregation energy is a form's energy less that of the guest's lowest form in the perfect crystal, so a negative one means that the boundary binds it. Whether the guest would dissolve or precipitate isn't tested.", "known_errors": "In our tests on 6 cases in conducting compounds, twice the area moved the lowest segregation energy by 0.03 eV on average (3% of the mean size, and at most 0.05 eV), and the change in the work of separation by 0.02 eV on average (2% of the mean size, and at most 0.03 eV). Harder searches on other potentials found a form over 0.05 eV lower, in the bulk or at the boundary, in 1 of 20 random cases, and on the faces in 1 of 20. The wider cells were of NiAl, RuAl and TiN, the searches were in those, ZrN and TaN, and neither had a silicide or an antisite.", "lab_check": "Too few measurements could be compared to pass or fail our segregation energies in conducting compounds. Against the only one, a loosely measured free energy in NiAl, r²SCAN bound the guest too strongly, by 438% of the measured size.", "clean_boundary": {"method": "r²SCAN", "crystal": "CsCl type", "sigma": 3, "disorientation_deg": 60.0, "energy_J_m2": 1.557, "excess_volume_A": 0.43, "work_of_separation_J_m2": 4.41, "roomiest_hole_radius_A": 2.08, "roomiest_hole_radius_in_the_bulk_A": 1.67, "repeat_in_coincidence_cells": 1, "found_by": "A search of 1,140 trials on interatomic potentials, ranked by the learned PET-MAD, varied the grains' slide, the boundary's number of atoms and its repeat, at the crystal's composition. r²SCAN relaxed the lowest candidates, and this is the lowest of those that ended soundly, or the simplest that ties with it."}, "in_the_perfect_crystal": [{"form": "in place of Al", "r²SCAN": {"site_without_the_guest": {"neighbours": "8 Ru at a mean 2.58 Å and 6 Al at a mean 2.98 Å", "Voronoi_volume_A3": 13.3}, "guest_to_neighbours_A": {"Ru": [2.55, 2.55, 2.55, 2.55, 2.55, 2.55, 2.55, 2.55], "Al": [3.03, 3.03, 3.03, 3.03, 3.03, 3.03]}, "guest_Voronoi_volume_A3": 13.1, "largest_move_of_the_host_A": 0.04, "guest_Bader_charge_e": 0.24}}], "at_the_boundary": [{"form": "in place of Al, 2.0 Å from the plane (the tightest site)", "such_places_per_nm2": 12.98, "r²SCAN": {"site_without_the_guest": {"neighbours": "7 Ru at a mean 2.54 Å and 6 Al at a mean 3.08 Å", "Voronoi_volume_A3": 14.4}, "guest_to_neighbours_A": {"Ru": [2.49, 2.51, 2.51, 2.51, 2.52, 2.52, 2.52], "Al": [3.05, 3.05, 3.05, 3.19, 3.19, 3.19]}, "guest_Voronoi_volume_A3": 14.2, "largest_move_of_the_host_A": 0.06, "guest_Bader_charge_e": 0.22, "segregation_energy_eV": -0.01}}, {"form": "in place of Al, on the plane (the roomiest site)", "such_places_per_nm2": 6.49, "r²SCAN": {"site_without_the_guest": {"neighbours": "8 Ru at a mean 2.68 Å and 6 Al at a mean 3.12 Å", "Voronoi_volume_A3": 15.8}, "guest_to_neighbours_A": {"Ru": [2.57, 2.58, 2.68, 2.68, 2.69, 2.69, 2.69, 2.69], "Al": [3.16, 3.16, 3.17, 3.17, 3.17, 3.17]}, "guest_Voronoi_volume_A3": 15.9, "largest_move_of_the_host_A": 0.04, "guest_Bader_charge_e": 0.2, "segregation_energy_eV": 0.48}}], "lowest_form": {"segregation_energy_eV": {"r²SCAN": -0.01, "PBEsol": 0.0, "RPBE": -0.02}, "agreement": "In r²SCAN, PBEsol and RPBE the value is within 0.05 eV of zero."}, "cohesion": {"method": "The cell is parted at a weak cut, though not the weakest, by 13 Å of vacuum, with a dipole correction, and relaxed. The change in the work of separation is the guest's energy on the faces less that in its lowest form at the boundary (Rice and Wang's measure), so a positive one strengthens it and a negative one embrittles it. This is ideal brittle parting, with no plasticity, and it matters only as far as the guest gathers there. r²SCAN relaxed 3 of the potential's forms on the faces.", "lab_check": "Too few measurements could be compared to pass or fail our changes to cohesion in conducting compounds. r²SCAN had the right sign for 0 of 2 guests that mechanical tests find to strengthen NiAl's boundaries, or for 2 of 2 with the guest left where the cut finds it. No other compound was checked.", "doubts": ["Some of these results are doubtful; see the notes after them."], "with_the_guest_in_its_lowest_form_on_or_just_under_either_face": {"form": "in place of Al, in the outermost plane of a face that ends in Al", "r²SCAN": {"site_without_the_guest": {"neighbours": "4 Ru at a mean 2.50 Å and 3 Al at a mean 2.90 Å"}, "guest_to_neighbours_A": {"Ru": [2.48, 2.5, 2.5, 2.5], "Al": [2.95, 2.96, 2.96]}, "largest_move_of_the_host_A": 0.17, "guest_Bader_charge_e": 0.08, "change_in_work_function_eV": 0.14, "segregation_energy_eV": -0.73}, "change_in_work_of_separation_eV_per_guest": {"r²SCAN": -0.72, "PBEsol": -0.63, "RPBE": -0.75}, "at_this_coverage": {"r²SCAN": {"J_m2": -0.19, "percent_of_the_clean_work": -4.2}}, "agreement": "The methods agree on the sign. In r²SCAN, PBEsol and RPBE it lowers the work of this parting, which may not be the easiest. They span 0.12 eV, or 16% of the largest."}, "with_the_guest_left_where_that_cut_finds_it": {"form": "in place of Al, 0.6 Å beneath the outermost plane of a face that ends in Ru, though open to the vacuum", "r²SCAN": {"site_without_the_guest": {"neighbours": "7 Ru at a mean 2.53 Å and 3 Al at a mean 3.00 Å"}, "guest_to_neighbours_A": {"Ru": [2.49, 2.51, 2.52, 2.53, 2.53, 2.61, 2.62], "Al": [2.97, 3.15, 3.22]}, "largest_move_of_the_host_A": 0.17, "guest_Bader_charge_e": 0.1, "change_in_work_function_eV": 0.04, "segregation_energy_eV": -0.59}, "change_in_work_of_separation_eV_per_guest": {"r²SCAN": -0.58, "PBEsol": -0.63, "RPBE": -0.61}, "at_this_coverage": {"r²SCAN": {"J_m2": -0.15, "percent_of_the_clean_work": -3.4}}, "agreement": "The methods agree on the sign. In r²SCAN, PBEsol and RPBE it lowers the work of this parting, which isn't the easiest. They span 0.05 eV, or 8% of the largest."}, "notes_on_the_results": {"doubts": ["In r²SCAN, PBEsol and RPBE, on the faces, the cell without the guest is magnetic, and the guest can change its moments.", "So its faces are metastable, and the value of a guest that disturbs them is unsure by up to about 0.8 eV."]}}, "structure": {"about": "The lowest form at the boundary, relaxed in r²SCAN, in Å, from the guest outwards. The boundary is normal to z.", "cell": [[8.437, 0.0, 0.0], [4.219, 7.307, 0.0], [0.0, 0.0, 24.968]], "atoms": "Ge 0.00 0.00 0.00; Ru 0.00 0.00 -2.49; Ru 0.00 -2.43 -0.64; Ru -2.10 1.22 -0.64; Ru 2.11 1.22 -0.64; Ru -2.06 -1.19 0.81; Ru 0.00 2.38 0.81; Ru 2.06 -1.19 0.81; Al -2.14 -1.23 -1.79; Al 2.14 -1.23 -1.79; Al 0.00 2.47 -1.79; Al 0.00 -2.47 2.01; Al 2.14 1.24 2.01; Al -2.15 1.24 2.01; Al 0.00 0.00 3.94; Ru 2.11 -1.22 3.14; Ru 0.00 2.44 3.14; Ru -2.11 -1.22 3.14; Al 2.11 1.22 -3.39; Al -2.11 1.22 -3.39; Al 0.00 -2.43 -3.39; Al -2.11 -3.65 0.03; Al -4.22 -0.01 0.03; Ru 4.22 0.00 -2.51; Ru 2.11 3.65 -2.51; Ru -4.22 -2.44 -0.62; Ru 0.00 2.43 -4.27; Ru 2.11 -1.22 -4.27; Ru -2.11 -1.22 -4.27; Ru 4.22 2.44 0.81; Al 0.00 0.00 -5.15; Al 4.22 2.44 -1.77; Ru 0.00 -2.43 4.61; Ru 2.11 1.22 4.61; Ru -2.11 1.22 4.61; Al -4.22 -2.43 1.98; Al 2.11 3.65 3.95; Al 2.11 -3.65 3.95; Al 4.22 0.00 3.95; Ru 4.22 2.44 3.15; Al -4.22 -2.44 -3.39; Al 2.11 -1.22 5.73; Al 0.00 2.44 5.73; Al -2.11 -1.22 5.73; Ru 4.22 2.43 -4.26; Ru 0.00 0.00 6.48; Ru 2.11 1.22 -6.02; Ru -2.11 1.22 -6.02; Ru 0.00 -2.44 -6.02; Al 2.11 3.65 -5.14; Al -2.11 3.65 -5.14; Al -4.22 0.00 -5.14; Ru -4.22 -2.43 4.60; Al 0.00 2.43 -6.75; Al 2.11 -1.22 -6.75; Al -2.11 -1.22 -6.75; Al -6.32 -3.65 0.03; Al 4.22 2.44 5.74; Ru 6.32 3.65 -2.51; Ru 2.11 -3.65 6.48; Ru -2.11 -3.65 6.48; Ru 4.22 0.00 6.48; Al 0.00 -2.44 7.35; Al 2.11 1.22 7.35; Al -2.11 1.22 7.35; Ru -4.22 -2.44 -6.01; Ru 0.00 0.00 -7.89; Al 4.22 2.43 -6.75; Ru 0.00 2.44 8.22; Ru 2.11 -1.22 8.22; Ru -2.11 -1.22 8.22; Al -4.22 -2.44 7.34; Al 2.11 1.22 -8.55; Al -2.11 1.22 -8.55; Al 0.00 -2.44 -8.55; Ru 2.11 3.65 -7.89; Ru -2.11 3.65 -7.89; Ru -4.22 0.00 -7.89; Al 0.00 0.00 9.10; Ru 4.22 2.44 8.23; Ru 0.00 2.43 -9.34; Ru 2.11 -1.22 -9.34; Ru -2.11 -1.22 -9.34; Al -4.22 -2.44 -8.55; Al 2.11 3.65 9.11; Al -2.11 3.65 9.11; Al 4.22 0.00 9.11; Ru 2.11 1.22 9.98; Ru -2.11 1.22 9.98; Ru 0.00 -2.44 9.98; Al 0.00 0.00 -10.50; Ru 4.22 2.43 -9.34; Al 0.00 2.43 10.71; Al 2.11 -1.22 10.71; Al -2.11 -1.22 10.71; Ru -4.22 -2.44 9.97; Al 2.11 3.65 -10.50; Al -2.11 3.65 -10.50; Al -4.22 0.00 -10.50; Al 4.22 2.43 10.71; Ru 0.00 0.00 11.85; Ru 0.00 2.43 -11.66; Ru 2.11 -1.22 -11.66; Ru -2.11 -1.22 -11.66; Ru 2.11 3.65 11.85; Ru -2.11 3.65 11.85; Ru -4.22 0.00 11.85; Ru 4.22 2.43 -11.66; Al 2.11 1.22 -12.46; Al -2.11 1.22 -12.46; Al 0.00 -2.44 -12.46; Al -4.22 -2.44 -12.46"}, "run_times": ["relaxations with the learned potential PET-MAD, which propose the guest's sites, 3 runs (112 to 128 atoms): 56 to 79 s each on 16 vCPUs (AMD EPYC, Intel Xeon).", "r²SCAN relaxation, 11 runs (112 to 128 atoms): 88 to 1,054 s each on 8 vCPUs (AMD EPYC, AMD EPYC 9755, Intel Xeon 6975P-C).", "r²SCAN single point, with a search for lower electronic states, in the DFT code, 2 runs (128 atoms): 162 to 289 s each on 16 vCPUs (AMD EPYC).", "PBEsol stresses of the perfect crystal, for its lattice, in the DFT code (2 atoms): 5 s on 16 vCPUs (AMD EPYC).", "PBEsol single point, with a search for lower electronic states, in the DFT code (128 atoms): 54 s on 16 vCPUs (AMD EPYC).", "PBEsol single point, with a search for lower electronic states, in the DFT code, 2 runs (112 to 128 atoms): 17 to 33 s each on one H200.", "RPBE stresses of the perfect crystal, for its lattice, in the DFT code (2 atoms): 5 s on 16 vCPUs (AMD EPYC).", "RPBE single point, with a search for lower electronic states, in the DFT code (128 atoms): 136 s on 16 vCPUs (AMD EPYC 9755).", "RPBE single point, with a search for lower electronic states, in the DFT code, 3 runs (112 to 128 atoms): 21 to 59 s each on one H100.", "r²SCAN single point, with a search for lower electronic states, in the DFT code, 3 runs (112 atoms): 657 to 793 s each on 8 vCPUs (AMD EPYC, AMD EPYC 9755).", "PBEsol single point, with a search for lower electronic states, in the DFT code, 2 runs (112 atoms): 288 to 312 s each on 8 vCPUs (AMD EPYC, AMD EPYC 9755).", "RPBE single point, with a search for lower electronic states, in the DFT code, 2 runs (112 atoms): 357 to 379 s each on 8 vCPUs (AMD EPYC, AMD EPYC 9755).", "r²SCAN single point, with a search for lower electronic states, in the DFT code (112 atoms): 79 s on one H200.", "r²SCAN single point, with a search for lower electronic states, in the DFT code, 3 runs (112 atoms): 69 to 140 s each on one H100.", "PBEsol single point, with a search for lower electronic states, in the DFT code, 2 runs (112 atoms): 37 to 49 s each on one H100.", "RPBE single point, with a search for lower electronic states, in the DFT code (112 atoms): 56 s on one H200."]}